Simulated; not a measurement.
{"formula": "CaV3O8", "space_group": "C2/m", "property": "magnetic ground state among collinear orders", "method": {"name": "r²SCAN+U (U = 1 eV on V)", "program": "dft", "known_error": "On oxides and halides with a U in our tests, it told rightly whether a magnet has a net moment or is an antiferromagnet in 158 of 184, missed measured ordered moments by 0.3 μB on average, and gave an order to 10 of 11 that really have none. Its competing phases and elements may have used one too. Put on one zero, their energies agreed within 0.13 meV per atom in nine of ten, but about one magnetic run in fifty ended in another state."}, "notes": ["The moments are spins alone, and a site's is that within a sphere whose radius is about 0.4 of its atom's shortest bond.", "A label such as V1 counts that element's sites, in the structure's order.", "A U can give moments to a compound with one d electron that really has none, as it does the metal SrVO₃, and VO₂, whose ions really pair."], "caution": "Some of these results are doubtful; see the notes after them.", "values": {"magnetic_order": "ferromagnetic", "kind_of_order_is_decided_in_this_method": false, "net_moment_μB_per_formula_unit": 1.0, "magnetisation_T": 0.073, "site_moments_μB": {"V1": 0.78, "O1": -0.03}, "list_of_orders": [{"order": "spins opposed in all of the V1–V1 pairs at 5.05 Å and none at 6.78 Å", "energy_meV_per_magnetic_atom": -0.1}, {"order": "spins opposed in all of the V1–V1 pairs at 5.05 Å and all at 6.78 Å", "energy_meV_per_magnetic_atom": -0.1}, {"order": "parallel spins", "energy_meV_per_magnetic_atom": 0}, {"order": "spins opposed in none of the V1–V1 pairs at 5.05 Å and all at 6.78 Å", "energy_meV_per_magnetic_atom": 0.0}]}, "structure": {"cell": {"a": 8.387, "b": 5.614, "c": 6.78, "beta": 90.91}, "sites": [["Ca", "2a", 0, 0, 0], ["V", "2c", 0, 0, 0.5], ["V", "4i", 0.3629, 0, 0.726], ["O", "4i", 0.2172, 0, 0.5434], ["O", "4i", 0.2794, 0, 0.9427], ["O", "8j", 0.0237, 0.2402, 0.2903]], "relaxed_in": "r²SCAN+U (U = 1 eV on V)", "starting_structure": "a calculated one from the Open Quantum Materials Database"}, "ground_state": {"method": "r²SCAN+U", "program": "dft", "energy_above_hull_meV_per_atom": 16}, "notes_on_the_results": {"notes": ["By their coarse meshes of k-points, the list's energies can be several meV off.", "The lowest orders that were compared lie within 1 meV per magnetic atom of each other, so in this method the crystal would order only below about 10 K, if at all, unless other pairs of spins couple more strongly.", "Learned potentials relaxed some other structures of this formula and put them higher, and DFT didn't calculate them, so one may still be lower.", "The magnetic order is undecided, since the lowest states are too close to rank with confidence. One of them has opposed spins and no net moment, and the values are for another.", "No state is clearly lower than this one, of those found from seven collinear starts. The list's distances and energies, per magnetic atom, are from rougher runs with fewer k-points, on the structure relaxed from parallel spins. With the full k-points, and relaxed only where that promised a gain, the best other state lies 0.1 meV per magnetic atom lower. That is so slight that parallel spins are shown by convention. The gap depends on the order: in r²SCAN+U and on the same k-points, another state, with opposed spins and no net moment, has a gap that is 0.19 eV wider. The list leaves out further states, from +0.3 up. The atoms that count as magnetic here are 1/3 of the V.", "The electrons with a U may settle in several states, and this is the lowest that a search found in this cell. A run that starts from free atoms' orbitals, with high parallel spins, ends instead in another insulating state. Before DFT's relaxation, which may have begun from a structure that a learned potential had relaxed, that lies 18 meV per atom above the lowest state that a search of the orbitals finds."]}}